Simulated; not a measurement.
{"formula": "K4La3NpSe8", "space_group": "R-3m", "property": "a calculation that gave no result", "of": {"calculation": "the phonons' Boltzmann equation", "settings": {"functional": "r2SCAN", "temperature": 300, "grain": 100}}, "method": {"name": "the phonons' Boltzmann equation, for the crystal as relaxed in r²SCAN+rVV10", "program": "dft"}, "notes": ["The remaining notes are on the crystal's structure and ground state.", "A partly filled 5f shell has several states in r²SCAN, and a calculation can end in one that is up to 0.1 eV per atom above the lowest, with another gap and another ranking of the magnetic orders.", "The ground state's moments on neptunium are the spins alone, without the orbital moments that spin–orbit coupling brings. The real moments on neptunium, and their order, may be quite different, or they may vanish.", "r²SCAN puts the filled 5f levels of neptunium too high and the empty ones too low, so the real gap may be much wider than r²SCAN's.", "With spin–orbit coupling a gap in r²SCAN+rVV10 is usually too narrow, so it needn't be nearer the real one than the gap without.", "r²SCAN+rVV10 can choose the wrong magnetic order, or give one to a crystal that really has none."], "caution": "The crystal's structure or ground state is in some doubt; see the notes after the results.", "structure": {"cell": {"a": 8.78, "c": 22.6}, "sites": [["K", "3a", 0, 0, 0], ["K", "9e", 0.5, 0, 0], ["La", "9d", 0.5, 0, 0.5], ["Np", "3b", 0, 0, 0.5], ["Se", "6c", 0, 0, 0.239], ["Se", "18h", 0.1643, 0.8357, 0.5714]], "relaxed_in": "r²SCAN+rVV10", "starting_structure": "a calculated one from the Alexandria database"}, "ground_state": {"method": "r²SCAN+rVV10", "program": "dft", "energy_above_hull_meV_per_atom": 1, "magnetic_order": "ferromagnetic", "kind_of_order_is_decided_in_this_method": false}, "notes_on_the_results": {"notes": ["The conductivity isn't settled, since in 1 of the first 2 pairs of displaced supercells the electrons settled with other magnetic moments than the crystal's at rest.", "The remaining notes are on the crystal's structure and ground state.", "The magnetic order is undecided, since the lowest states are too close to rank with confidence. The spins lie 8.8 Å or more apart and hardly couple, so they would be paramagnetic at all but the lowest temperatures.", "The gap depends on the order: in r²SCAN+rVV10 and on the same k-points, another state, with opposed spins and no net moment, has a gap that is 0.11 eV wider."]}, "run_times": {"this_calculation": ["Drawing of randomly displaced supercells: 2 s on 4 vCPUs (AMD EPYC).", "r²SCAN+rVV10 single point, with its SCF unconverged, 2 runs (80 atoms, 4 k-points, spin-polarised): 18 to 31 min each on 16 vCPUs.", "r²SCAN+rVV10 single point, 2 runs (80 atoms, 4 k-points, spin-polarised): 92 min to 1.8 h each on 32 vCPUs (Intel Xeon).", "r²SCAN+rVV10 single point, 2 runs (48 atoms, 4 k-points, spin-polarised): 26 to 39 min each on 16 vCPUs (AMD EPYC).", "Together these used 136 vCPU-hours."]}}